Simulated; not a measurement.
{"formula": "MgIr2Al2", "space_group": "P4/mbm", "property": "optical response and colour of a metal", "method": {"name": "r²SCAN", "program": "dft", "known_error": "In our tests on 21 metals, its reflectance near 633 nm missed the measured one by 4 percentage points in the median, but by 19 to 28 in copper, TiN and AuAl₂, and in an earlier test by 38 in VN."}, "notes": ["The spectrum is that of independent particles, without local fields or spin–orbit coupling. The free electrons' damping isn't calculated, but taken as 0.1 eV. The transitions between bands are smeared by 0.1 eV, and their lifetimes, which would smooth peaks and dips, are left out.", "A reflectance is a flat surface's at normal incidence, and the colour is that of its mirror reflection in daylight. They and ε are means over polarisations. The film is free-standing and has that mean ε, and the sunlight is AM1.5G. The sphere is far smaller than the wavelength, and a value for a range is a mean over photon energy.", "The lowest plasmon is taken as the first energy at which ε₁ rises through zero with an ε₂ under 2, or under 5 if that zero is sharp. The strongest peak of energy loss can lie far higher. Over 8 eV ε₁ often grazes zero, so the plasmon can be many eV wide, and another zero could have counted. Its energy hasn't been tested against measurement."], "caution": "The crystal's structure or ground state is in some doubt; see the notes after the results.", "values": {"unscreened_plasma_energy_of_free_electrons_eV": 5.16, "least_unscreened_plasma_energy_over_polarisations_eV": 4.67, "polarisation_of_plasmon_and_onset": "across c", "lowest_plasmon_eV": 21.87, "interband_onset_eV": null, "reflectance_percent": {"450 nm": 53, "550 nm": 53, "633 nm": 54, "650 nm": 54}, "permittivity_at_633_nm": {"ε1": -3.3, "ε2": 16}, "interband_ε2": {"0.5 eV": 45, "0.75 eV": 29, "1 eV": 21, "1.25 eV": 30, "1.5 eV": 19, "2 eV": 15, "3 eV": 7.8, "5 eV": 9.1}, "plasmonic_quality_−ε1/ε2_at_633_nm": 0.21, "colour_CIELAB": {"L*": 78, "a*": -2, "b*": 1, "C*": 2}, "sunlight_absorbed_by_an_opaque_piece_percent": 42, "daylight_through_a_10_nm_film_percent": 31, "width_of_hyperbolic_range_eV": 0.0, "absorption_of_a_small_sphere_in_water_um2_per_um3": {"400 to 700 nm": 17, "700 to 1350 nm": 6.9}, "mean_interband_ε2_from_800_to_2500_nm": 29}, "structure": {"cell": {"a": 7.208, "c": 2.907}, "sites": [["Mg", "2a", 0, 0, 0], ["Ir", "4g", 0.1522, 0.6522, 0], ["Al", "4h", 0.3565, 0.8565, 0.5]], "relaxed_in": "r²SCAN", "starting_structure": "a calculated one from the Alexandria database"}, "ground_state": {"method": "r²SCAN", "program": "dft", "energy_above_hull_meV_per_atom": 50, "magnetic_order": "none"}, "notes_on_the_results": {"notes": ["The free electrons' plasma energy is 5.16 eV (5.4 across c and 4.7 along c). The plasmon is given for light polarised across c, where the crystal conducts best. That polarisation's ε₁ first rises through zero at 4.25 eV, but with an ε₂ of 6.3 that is too damped to count as a plasmon. The lowest zero that is sharp, or has little loss, is the plasmon at 21.87 eV. By axis, the lowest plasmons are: none under 8 eV (a zero at 4.25 eV is too damped) across c and 1.19 eV along c.", "Up to 8 eV, the mean ε₂ of the transitions between bands has local peaks of 46 at 0.5 eV, 31 at 1.2 eV and 11 at 4.2 eV. For light polarised across c, the ε₂ of the transitions between bands is already over 1 at 0.3 eV, the lowest energy that is looked at, so no onset is given. A clear window, in which it stays under 1 just above the plasmon, is looked for only where the plasmon lies under 5 eV.", "At 633 nm, by axis, ε is −9.5 + 20i across c and 9.2 + 7.4i along c. Depending on the polarisation, it reflects 64% across c and 33% along c, a contrast of 31 points.", "Between 0.5 and 5 eV, a small sphere of it in water absorbs with its most prominent peak at 1.08 eV, where its cross-section for each volume is 15 μm² per μm³ and ε is −3.4 + 3.0i for the polarisation that absorbs most. By 5 eV that cross-section has risen further, to 46. The sphere's plasmon needs ε₁ near −3.5 and a small ε₂.", "From 1.19 eV to 4.25 eV, ε₁ is negative for one polarisation and positive for another, and that is the widest of several such stretches. But to count as hyperbolic it has to be larger in size than ε₂ in both, and no such range is 0.05 eV wide. Within that stretch it comes nearest at 2.60 eV, where ε is −9.1 + 9.8i across c and 10 + 5.8i along c.", "The remaining notes are on the crystal's structure and ground state.", "Another structure of this formula, one from Alexandria in space group P4/mbm too but with its atoms arranged differently, lies 12 meV per atom below the crystal."]}, "run_times": {"this_property": ["r²SCAN single point with independent-particle optics (10 atoms, 400 k-points, 200-point k-mesh for the optics, 120 bands, k·p interpolation between the k-points): 78 s on 4 vCPUs (Intel Xeon)."]}}